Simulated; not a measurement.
{"formula": "LaBi2O4Se", "space_group": "P4/mmm", "property": "magnetic ground state among collinear orders", "method": {"name": "r²SCAN", "program": "dft", "known_error": "On oxides and halides that come out as metals without a U in our tests, it told rightly whether a magnet has a net moment or is an antiferromagnet in 25 of 44, and gave moments to 32 of 38 that have no magnetic order. Its competing phases and elements may have used any of our builds. Put on one zero, their energies agreed within 0.13 meV per atom in nine of ten, but about one magnetic run in fifty ended in another state."}, "notes": ["The moments are spins alone, and a site's is that within a sphere whose radius is about 0.4 of its atom's shortest bond.", "The values with spin–orbit coupling rest on a further run, with no atom moved and the spins started along c. All the others leave it out.", "Without a U, r²SCAN can turn an insulating oxide or halide with moments into a metal.", "r²SCAN can give a metal moments that are too large, or that the real one lacks, and can choose the wrong order."], "caution": "Some of these results are doubtful; see the notes after them.", "values": {"magnetic_order": "ferromagnetic", "kind_of_order_is_decided_in_this_method": false, "net_moment_μB_per_formula_unit": 1.0, "magnetisation_T": 0.079, "site_moments_μB": {"O": 0.04, "Se": 0.74}, "spin_polarisation_at_fermi_level_percent": -96, "whole_band_gap_of_the_insulating_spin_eV": 1.62, "with_spin_orbit": {"sizes_of_spin_moments_μB": {"Se": 0.73}, "net_spin_moment_μB_per_formula_unit": 0.98}, "without_it_on_the_same_k_points": {"sizes_of_spin_moments_μB": {"Se": 0.74}, "net_spin_moment_μB_per_formula_unit": 1.0}, "list_of_orders": [{"order": "parallel spins", "energy_meV_per_magnetic_atom": 0}, {"order": "spins opposed in none of the Se–Se pairs at 3.94 Å and all at 9.50 Å", "energy_meV_per_magnetic_atom": 0.1}, {"order": "spins opposed in 1/4 of the Se–Se pairs at 3.94 Å and none at 9.50 Å", "energy_meV_per_magnetic_atom": 17.6}, {"order": "spins opposed in half of the Se–Se pairs at 3.94 Å and all at 9.50 Å (0.4 μB on Se)", "energy_meV_per_magnetic_atom": 42}, {"order": "spins opposed in all of the Se–Se pairs at 3.94 Å and all at 9.50 Å (0.5 μB on Se)", "energy_meV_per_magnetic_atom": 43}]}, "structure": {"cell": {"a": 3.936, "c": 9.496}, "sites": [["La", "1a", 0, 0, 0], ["Bi", "2h", 0.5, 0.5, 0.2751], ["O", "4i", 0, 0.5, 0.1607], ["Se", "1b", 0, 0, 0.5]], "relaxed_in": "r²SCAN", "starting_structure": "a calculated one from the Alexandria database"}, "ground_state": {"method": "r²SCAN", "program": "dft", "energy_above_hull_meV_per_atom": 80}, "notes_on_the_results": {"notes": ["By their coarse meshes of k-points, the list's energies can be several meV off.", "The polarisation is averaged over about 0.1 eV, and is negative since it favours the minority spin.", "The magnetic order is undecided, since the lowest states are too close to rank with confidence. One of them has opposed spins and no net moment, and the values are for another.", "This is the lowest state found from eight collinear starts. The list's distances and energies, per Se, are from rougher runs with fewer k-points, on the structure relaxed from parallel spins. With the two compared states relaxed and with the full k-points, the best other state lies 0.4 meV per Se higher. The list leaves out further states, from +43 up.", "It is a half-metal, with its gap in the majority spin."]}}